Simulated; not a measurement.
{"formula": "GaHfMoO6", "space_group": "P4_2nm", "property": "Bader charges", "method": {"name": "r²SCAN+U (U = 2.7 eV on Mo), with Bader's analysis of the density", "program": "our DFT code", "known_error": "In our tests on over 100 crystals, our DFT code's and VASP's mean charges of an element differed by 0.01 e in the median, and by about 0.3 e at most, in perchlorates, where our DFT code's match a calculation with all the electrons."}, "notes": ["A Bader charge is not an oxidation state: in a salt it's usually smaller, and in an alloy it also counts how the atoms share the space.", "Our own script averages the atoms' charges, and gives any maximum of the density on a bond between two like atoms of a non-metal or metalloid to those atoms.", "The values leave out spin–orbit coupling.", "The remaining notes are on the crystal's structure and ground state.", "The gap in r²SCAN+U may be too narrow, but a U on Mo or W can also open a gap in a crystal that is really a metal.", "r²SCAN+U can choose the wrong magnetic order, or give one to a crystal that really has none.", "A U can give moments to a compound with one d electron that really has none, as it does the metal SrVO₃, and VO₂, whose ions really pair."], "values": {"mean_charges_e": {"Ga": 2.04, "Hf": 2.75, "Mo": 2.71, "O": -1.25}, "mean_basin_volumes_Å3": {"Ga": 7.1, "Hf": 9.9, "Mo": 9.4, "O": 12.4}}, "structure": {"cell": {"a": 4.652, "c": 9.336}, "sites": [["Ga", "2a", 0, 0, 0], ["Hf", "2a", 0, 0, 0.3377], ["Mo", "2a", 0, 0, 0.6685], ["O", "4c", 0.188, 0.188, 0.8335], ["O", "4c", 0.2017, 0.2017, 0.5045], ["O", "4c", 0.2075, 0.2075, 0.1618]], "relaxed_in": "r²SCAN+U (U = 2.7 eV on Mo)", "starting_structure": "a calculated one from the Alexandria database"}, "ground_state": {"method": "r²SCAN+U", "program": "our DFT code", "energy_above_hull_meV_per_atom": 49, "magnetic_order": "antiferromagnetic"}, "run_times": {"this_property": ["Our DFT code, r²SCAN+U single point with Bader charges (18 atoms, 192 k-points, spin-polarised): 43 s on 16 vCPUs (AMD EPYC)."]}}